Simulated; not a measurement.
{"formula": "C2H7Cl2MnNO2", "space_group": "C2/c", "property": "altermagnetism and spin splitting", "method": {"name": "r²SCAN+U+rVV10 (U = 1.7 eV on Mn)", "program": "dft", "known_error": "Its classing of a given order agreed with a second analysis for all 137 antiferromagnets in our tests, so it is as sure as the calculated order and structure."}, "notes": ["The remaining notes are on the crystal's structure and ground state.", "In our tests on oxides of divalent Mn or Ni, the gap in r²SCAN with a U was mostly too narrow, by up to 1.8 eV.", "r²SCAN+U+rVV10 can choose the wrong magnetic order, or give one to a crystal that really has none."], "caution": "Some of these results are doubtful; see the notes after them.", "values": {"is_altermagnet": false, "largest_spin_moment_within_a_sphere_μB": 4.21, "best_other_order_less_best_altermagnet_meV_per_magnetic_atom": 0.0}, "structure": {"cell": {"a": 15.122, "b": 6.952, "c": 13.265, "beta": 107.24}, "sites": [["N", "8f", 0.0947, 0.1059, 0.4064], ["H", "8f", -0.0086, 0.2685, 0.8551], ["H", "8f", -0.0007, 0.4792, 0.3757], ["H", "8f", 0.024, 0.1032, 0.3914], ["H", "8f", 0.0663, 0.3624, 0.9735], ["H", "8f", 0.1165, -0.0171, 0.3758], ["H", "8f", 0.1141, 0.2288, 0.3737], ["H", "8f", 0.1255, 0.1091, 0.4862], ["Mn", "8f", 0.2473, 0.3561, 0.2471], ["C", "8f", 0.0384, 0.3868, 0.8886], ["C", "8f", 0.118, 0.3923, 0.8427], ["O", "8f", 0.1468, 0.4464, 0.3216], ["O", "8f", 0.1528, 0.2329, 0.8282], ["Cl", "8f", 0.1302, 0.1015, 0.1456], ["Cl", "8f", 0.1959, 0.3887, 0.6077]], "relaxed_in": "r²SCAN+U+rVV10 (U = 1.7 eV on Mn)", "starting_structure": "a measured one from the Crystallography Open Database"}, "ground_state": {"method": "r²SCAN+U+rVV10", "program": "dft", "energy_above_hull_meV_per_atom": 44, "magnetic_order": "antiferromagnetic"}, "notes_on_the_results": {"notes": ["In the calculated order, spins are opposed in all of the Mn–Mn pairs at 3.48 Å. The real crystal's pattern can be another.", "It isn't an altermagnet, since an inversion takes one spin's atoms to the other's, which makes the two spins' bands the same at every k-point. Of the orders that were searched, the best altermagnet lies within 0.5 meV per Mn of it, which is too close to rank. That compares the best order of each sort on the structure and k-points of the search's rougher runs, and so leaves out what each gains by relaxing. The two oppose about the same shares of the near pairs of spins, so a list of orders by those shares may show them as one."]}}